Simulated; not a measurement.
{"formula": "Ga2O3", "space_group": "C2/m", "property": "point defect", "of": {"defect": "Fe on Ga's site", "site": ["Ga", "4i", 0.3413, 0, 0.1855]}, "method": {"name": "HSE06 supercell at one k-point, with the atoms relaxed from where r²SCAN left them after a search in PBEsol, and corrected for its size, with r²SCAN's changes of energy in a larger supercell of 160 atoms", "program": "VASP 6.6.1, with our DFT code for the band gap and the permittivities, and pydefect 0.10.1 for the correction", "known_error": "Twelve levels of V to Ni in five semiconductors, none an oxide or halide, lay 0.2 eV too near the valence band on average and up to 0.75; those tests had no larger supercell and no relaxation in the hybrid. This method failed a later check on 3d metals on a host atom's site, though it would have passed without the cases in Ge. It missed 10 of 29 measured levels, and we allowed at most a fifth. With each missed one put at a band edge, it was off by 22% of the gap on average, and a guess of mid-gap by 22%. That leaves out 16 more, which it hadn't settled or hadn't been run for. Of the 14 in hosts other than Ge it missed 1, and was off by 9%, against that guess's 22%."}, "notes": ["Only the nearest neighbours are listed, so longer bonds may be left out. An element's sites are numbered in the order in which the structure lists them.", "The remaining notes are on the crystal's structure and ground state.", "The gap in r²SCAN is typically 20 to 30% too narrow, by our tests."], "caution": "Some of these results are doubtful; see the notes after them.", "structure": {"cell": {"a": 12.255, "b": 3.039, "c": 5.808, "beta": 103.81}, "sites": [["Ga", "4i", 0.0905, 0, 0.2948], ["Ga", "4i", 0.3413, 0, 0.1855], ["O", "4i", 0.1642, 0, 0.6092], ["O", "4i", 0.1733, 0, 0.0635], ["O", "4i", 0.4963, 0, 0.7562]], "relaxed_in": "r²SCAN", "starting_structure": "a measured one from the Crystallography Open Database"}, "values": {"host_band_gap_eV": 4.21, "stable_charges": [2, 1, 0, -1], "transition_levels": [{"charges": "+2/+1", "above_valence_band_eV": 0.16, "below_conduction_band_eV": 4.04}, {"charges": "+1/0", "above_valence_band_eV": 0.49, "below_conduction_band_eV": 3.72}, {"charges": "0/-1", "above_valence_band_eV": 3.66, "below_conduction_band_eV": 0.55}], "capture_of_a_carrier": {"charge_before": -1, "captures": "hole", "zero_phonon_line_eV": 3.66, "relaxation_energy_eV": 0.99, "mean_phonon_energy_meV": 71, "huang_rhys_factor": 13.9, "classical_barrier_to_nonradiative_capture_eV": 1.79, "emission_peak_if_radiative_eV": 2.67, "emission_width_at_300_K_eV": 0.67}}, "measured": ["Measured on Ga2O3 (β, C2/m): defect level below the conduction band 0.8 eV (single crystal, for Fe, acceptor, Fe on Ga site, E2 electron trap, approximate).", "Measured on Ga2O3 (β, C2/m): defect level below the conduction band 860 meV (for Fe, deep acceptor, temperature-dependent Hall effect).", "Measured on Ga2O3 (β, C2/m): defect level below the conduction band 0.8 eV (for Fe, deep acceptor, mainly on octahedral Ga(II) site).", "Measured on Ga2O3 (β, C2/m): defect level below the conduction band 860 meV, or 0.86 eV (for Fe, deep acceptor, temperature-dependent Hall effect)."], "ground_state": {"method": "r²SCAN", "program": "our DFT code", "energy_above_hull_meV_per_atom": 0, "magnetic_order": "none"}, "notes_on_the_results": {"notes": ["Charges from +3 to −3 were calculated, in a supercell of 80 atoms whose images lie 9.5 Å apart. There, at one mean-value k-point, away from Γ, VASP relaxed 110 defect structures with PBEsol, and then, with r²SCAN, the best at each charge that the defect held. A relaxation stops, often at its first step in the second functional, once it is predicted to gain under 4 meV more in the first or 8 meV in the second, and that gain is counted. One that runs out of steps may have up to 50 meV left. The size correction (after Kumagai and Oba) uses a static permittivity of 10.0 to 12.4 by axis. Each of two sites of Ga had its own search through the charges. The numbers here are for the site Ga2, on which the defect costs least in r²SCAN, to within 0.05 eV, at a charge of 0.", "VASP then relaxed the perfect cell and five of the defect's structures in HSE06, on the same lattice. The perfect cell's atoms moved by up to 0.01 Å, which gained 0.03 eV, and the defect's structures were given the same moves beforehand. The valence-band top is the perfect cell's highest level, moved by r²SCAN's step from its k-point to the true top. The gap of 4.21 eV is HSE06's by our DFT code on r²SCAN's structure, plus the 0.03 eV by which relaxing widened it at the cell's k-point.", "With r²SCAN, VASP also relaxed the states that are stable or nearly so in a larger supercell, of 160 atoms whose images lie 12.2 Å apart, and corrected them likewise. That changed their energies by −0.03 eV at +2, −0.02 eV at +1, −0.01 eV at 0 and −0.04 eV at −1. HSE06 wasn't run in that cell, and its energies at those charges are given the same changes.", "As the Fermi level rises through the gap, the defect's charge goes from +2 to +1, then 0, then −1. (+2/+1) lies 0.16 eV above the valence-band top and 4.04 eV below the conduction-band bottom. (+1/0) lies 0.49 eV above the valence-band top and 3.72 eV below the conduction-band bottom. (0/−1) lies 3.66 eV above the valence-band top and 0.55 eV below the conduction-band bottom.", "Counting from the valence-band top, the study from r²SCAN's energies, in HSE06's gap of 4.18 eV on r²SCAN's structure, has (+2/+1) at 0.81 eV; (+1/0) at 1.36 eV; (0/−1) at 3.99 eV.", "At a charge of −1, with four unpaired electrons and 94% of the atoms' spin on one Fe, it has 6 O at 2.00 to 2.22 Å, where Ga had 6 O at 1.94 to 2.08 Å. At a charge of 0, with five unpaired electrons and 87% of the atoms' spin on one Fe, it has 6 O at 1.95 to 2.13 Å, where Ga had 6 O at 1.94 to 2.08 Å. At a charge of +1, with two unpaired electrons and 91% of the atoms' spin on one Fe, it has 6 O at 1.85 to 1.98 Å, where Ga had 6 O at 1.94 to 2.08 Å. At a charge of +2, with three unpaired electrons and 86% of the atoms' spin on one Fe, it has 6 O at 1.82 to 1.97 Å, where Ga had 6 O at 1.94 to 2.08 Å.", "In HSE06 some of the charge is in a band at a charge of +3, so that state is left out.", "The defect's own relaxation in HSE06 gained 0.02 eV at +2, 0.02 eV at +1, 0.01 eV at 0 and 0.03 eV at −1.", "At a charge of −1 the defect can capture a hole from the valence-band top, which frees 3.66 eV. The atoms then move, by 1.3 amu^½ Å in mass-weighted distance, and give 0.99 eV to phonons, so the emission peaks at 2.67 eV. Of that relaxation, 0.38 eV is the correction for the cell's size, mostly for the ions' polarisation beyond it. The motion and its forces are only those within the cell. By the forces that set off that motion, the phonons' mean energy is 71 meV, and so the Huang–Rhys factor is 14. That makes the band 0.63 eV wide at half its height in the cold, and 0.67 eV at 300 K. The two states' parabolas cross 1.8 eV up, which is the classical barrier to capture without light. Any error in HSE06's gap passes into these energies. Stiff modes rule the phonons' mean energy, so the Huang–Rhys factor is a lower bound. This isn't the light of a transition within Fe's own d or f shells, which wasn't calculated. In our one test, HSE06 put the emission of C in GaN 0.6 eV too low.", "Where Fe has a partly filled d or f shell, its levels are less sure, since its starting structures and spins are r²SCAN's, and a hybrid too can misplace such a shell. That near the valence-band top, and at so high a charge, (+2/+1) may not lie in the gap at all, given the error of the correction for the cell's size.", "The levels on the other site are only for information, and are from r²SCAN's energies in the first supercell, counted from HSE06's valence-band top. On Ga1 it costs 0.08 eV more in mid-gap, and has (+3/+2) at 0.13 eV; (+2/+1) at 0.51 eV; (+1/0) at 1.17 eV; (0/−1) at 4.15 eV.", "In the study in r²SCAN, the last hole at a charge of +2 is bound hardly more deeply, if at all, than one that traps itself in the perfect crystal, which gains 0.68 eV with its self-interaction avoided. So it may belong or pass to the host, and that charge may not be stable. HSE06 often makes so wide a gap too narrow, by a few tenths of an eV or, in the widest, by over 2 eV, so levels may lie further from one edge or both than is given, and one just inside the true gap may be missed."]}, "run_times": {"this_property": ["Our DFT code, r²SCAN single point (10 atoms, 96 k-points): 14 s on 4 vCPUs (Intel Xeon).", "Our DFT code, HSE06 single point with band energies (10 atoms, 72 k-points, bands at 5 k-points): 32 s on 16 vCPUs (Intel Xeon).", "Our DFT code, r²SCAN single point with band energies (10 atoms, 200 k-points, bands at 4 k-points): 5 s on 4 vCPUs (Intel Xeon).", "Our DFT code, r²SCAN DFPT Γ-point phonons, permittivity and Born charges with their ground state (10 atoms, 96 k-points, 96-point k-mesh for the density and further k-points of its own for the field's response): 20 s on 16 vCPUs (Intel Xeon).", "pydefect, finite-size charge corrections, 121 runs: 2 to 3 s each on 4 vCPUs, summing to 4.5 min.", "Its runs, timed or not, include those on the perfect crystal, and the semilocal search for the defect's structures."]}}